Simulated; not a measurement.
{"formula": "YZrO3", "space_group": "C2", "property": "lattice thermal conductivity", "of": {"temperature_K": 600}, "method": {"name": "the phonons' Boltzmann equation with three-phonon, four-phonon and isotope scattering, and wave-like tunnelling between branches, on forces from r²SCAN", "program": "The DFT code, phono3py 4.13 and FourPhonon 1.3, with our own scripts for the force constants", "known_error": "In our tests near 300 K, some in PBEsol, crystals that were too anharmonic for this method or had imaginary modes came out at 0.3 to 4 times the measured value."}, "notes": ["The crystal is taken as perfectly ordered, and any mixing of its elements on one kind of site, as in a solid solution, would usually lower the conductivity, and greatly if their masses differ widely.", "An element's sites are numbered in the order in which the structure lists them.", "Wavevectors q are in the reciprocal axes of the conventional cell."], "caution": "Some of these results are doubtful; see the notes after them.", "values": {"conductivity_W_per_m_K": null}, "structure": {"cell": {"a": 14.656, "b": 10.292, "c": 10.336, "beta": 134.8}, "sites": [["Y", "2a", 0, 0, 0], ["Y", "2a", 0, 0.4982, 0], ["Y", "4c", 0.0213, 0.2134, 0.7583], ["Y", "4c", 0.0207, 0.7142, 0.2826], ["Y", "4c", 0.2316, 0.9823, 0.461], ["Zr", "2b", 0, 0.4646, 0.5], ["Zr", "2b", 0, 0.968, 0.5], ["Zr", "4c", 0.2286, 0.4822, 0.9979], ["Zr", "4c", 0.2363, 0.7163, 0.7608], ["Zr", "4c", 0.2386, 0.215, 0.7173], ["O", "4c", 0.1135, 0.8464, 0.2172], ["O", "4c", 0.1161, 0.3515, 0.0067], ["O", "4c", 0.1187, 0.338, 0.4819], ["O", "4c", 0.1232, 0.1407, 0.2397], ["O", "4c", 0.1254, 0.5916, 0.5353], ["O", "4c", 0.1281, 0.6257, 0.9997], ["O", "4c", 0.1304, 0.086, 0.7255], ["O", "4c", 0.1304, 0.8399, 0.786], ["O", "4c", 0.1444, 0.5833, 0.2758], ["O", "4c", 0.1478, 0.8501, 0.5417], ["O", "4c", 0.1502, 0.0765, 0.0107], ["O", "4c", 0.1603, 0.3518, 0.7804]], "relaxed_in": "r²SCAN", "starting_structure": "a calculated one from the Alexandria database"}, "ground_state": {"method": "r²SCAN", "program": "dft", "energy_above_hull_meV_per_atom": 87, "magnetic_order": "none"}, "notes_on_the_results": {"notes": ["The conductivity isn't settled, since at 600 K the calculated widths of its phonons are on average 8.1% of their frequencies, and we trust this perturbation theory only up to 8%. The fitted force constants give no imaginary phonon.", "The solution itself came to 1.70 W/(m K), as a mean over directions. That and the figures below may be far off, and count as no values. In our tests, crystals that were too anharmonic mostly came out at 0.4 to 0.9 times their measured conductivities, but CuI at 4 times. The force constants were fitted to the forces in 142 randomly displaced supercells, with Born charges found by perturbation theory with r²SCAN.", "By direction, the solution came to 1.85 W/(m K) along a, 1.66 along b and 1.75 along c, and its principal values are 1.58, 1.66 and 1.85. The lowest lies 8° from the normal to a and b.", "The heat capacity is 2.82 MJ/(m³ K). In displacements as large as classical thermal motion's, the cubic forces are 21% of the harmonic ones. The strongest bonds set that figure, which says little of a loosely held atom. Over all the modes, most of which carry little heat, the phonons' widths are on average 8.1% of their frequencies. Four-phonon collisions make 17% of the scattering of those that carry the heat.", "Half of the heat is carried by phonons below 47 cm⁻¹, and nine tenths below 162, in a spectrum that reaches 628. Half is carried by free paths of over 16 nm, in modes that hold 0.18% of the heat capacity. Half is carried by phonons that are faster than 3.6 km/s, and half by those that live longer than 3.5 ps. These medians follow whichever modes still carry the heat, so more scattering can raise them.", "By frequency, 52% of the heat is carried below 50 cm⁻¹, and from there, in steps of 25 cm⁻¹, the shares are 16, 12, 7, 2, 3, 2, 1 and 1%, with 5% above 250. By branch, counted from the lowest at each wavevector, the first 6 carry 14, 47, 12, 7, 3 and 1%, and the other 114 together 17%.", "These are the 8 modes with the largest shares of the heat on this mesh of 150 wavevectors, each with its number of equivalent wavevectors, its frequency, speed and lifetime, and their joint share: branch 2 at q = (0, 0, 1/5), ×2, 35 cm⁻¹, 3.7 km/s, 18 ps, 6.9%; branch 2 at q = (1/3, 1/5, −1/5), ×4, 39 cm⁻¹, 3.6 km/s, 13 ps, 6.6%; branch 1 at q = (1/3, 0, −1/5), ×2, 30 cm⁻¹, 3.7 km/s, 19 ps, 6.2%; branch 3 at q = (0, 1/5, 0), ×2, 46 cm⁻¹, 7.0 km/s, 6.4 ps, 5.6%; branch 2 at q = (1/3, 0, −1/5), ×2, 30 cm⁻¹, 3.9 km/s, 15 ps, 5.3%; branch 2 at q = (0, 1/5, 1/5), ×4, 42 cm⁻¹, 3.6 km/s, 7.7 ps, 4.3%; branch 2 at q = (0, 1/5, 0), ×2, 25 cm⁻¹, 3.8 km/s, 15 ps, 3.8%; branch 3 at q = (1/3, 0, −1/5), ×2, 56 cm⁻¹, 6.9 km/s, 3.0 ps, 3.4%. The modes nearest Γ also stand for the longer waves that the mesh misses, so their shares, and those of the lowest frequencies, depend on the mesh. The four-phonon rates are sampled at random, so the lifetime and share of a mode that is scattered mostly that way can be far off.", "It would be 17% higher without four-phonon scattering, the same with one isotope of each element, and the same by relaxation times, which treat every collision as resisting the flow. Tunnelling between modes gives 54% of it, or 0.91 W/(m K), which is left out of the shares of the heat above. Our own correction for the longest sound waves, which phono3py's mesh samples poorly, gives 10% of the conductivity. In grains of 100 nm, whose walls scatter every phonon, it is 1.53 W/(m K), or 90% as much. That includes 0.91 W/(m K) of tunnelling, which was calculated again with the walls' scattering added to the modes' widths. Of the heat in those grains, tunnelling aside, half is carried below 59 cm⁻¹ and nine tenths below 179, and the lowest three branches carry 65%. With tunnelling, the conductivity within such a grain is 1.64 W/(m K) along a, 1.50 along b and 1.55 along c. Tunnelling isn't calculated again for the mean values without four-phonon scattering and with one isotope of each element, but is held at 0.91 W/(m K).", "By the fitted force constants, the lowest optical mode at Γ is 67 cm⁻¹, with 88% of its kinetic energy on Zr (80% on Zr1); and the lowest mode of the waves that double the cell, at the zone-boundary point q = (1, 0, 0), is 64 cm⁻¹, with 84% of its kinetic energy on Zr (74% on Zr1). A mode can be low because its atoms are heavy, so these shares needn't show which atom is held most loosely.", "At 600 K its phonons are strongly damped. Heat then also shifts their frequencies, which is left out, and can change the value by a third or more.", "A separate calculation of its harmonic spectrum, by frozen waves, found no imaginary mode at its own wavevectors.", "The remaining notes are on the crystal's structure and ground state.", "Learned potentials relaxed some other structures of this formula and put them higher, and DFT didn't calculate them, so one may still be lower.", "At its size, the gap in r²SCAN is typically 20 to 40% too narrow, by our tests, and can be under half the real one."]}, "run_times": {"this_property": ["Drawing of randomly displaced supercells: 12 s on 4 vCPUs (Intel Xeon).", "r²SCAN single point, 61 runs: from 38 s (120 atoms, 4 k-points) to 7.6 min (200 atoms, 4 k-points) on 4 vCPUs, summing to 2.5 h.", "r²SCAN single point, 72 runs: from 15 s (120 atoms, 4 k-points) to 2.0 min (200 atoms, 2 k-points) on 16 vCPUs, summing to 57 min.", "r²SCAN single point, 13 runs: from 3 s (160 atoms, 4 k-points) to 4 s (160 atoms, 2×2×2 k-mesh) on one H100 GPU, summing to 45 s.", "r²SCAN DFPT permittivity and Born charges with their ground state (40 atoms, 72 k-points, further k-points of its own for the field's response): 3.5 min on 16 vCPUs (Intel Xeon).", "phono3py and FourPhonon, phonon Boltzmann transport with three-phonon scattering and randomly sampled four-phonon processes, after a fit of force constants to given forces (40 atoms, 150 three-phonon q-points): 57 min on 16 vCPUs (AMD EPYC).", "Together these used 42 vCPU-hours and 45 s of an H100."]}}